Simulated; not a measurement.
{"formula": "SrCa5O6", "space_group": "C2/m", "property": "lattice thermal conductivity", "of": {"temperature_K": 600}, "method": {"name": "the phonons' Boltzmann equation with three-phonon, four-phonon and isotope scattering, and wave-like tunnelling between branches, on forces from r²SCAN", "program": "The DFT code, phono3py 4.13 and FourPhonon 1.3, with our own scripts for the force constants", "known_error": "In our test of r²SCAN near 300 K on 7 crystals with such strongly damped phonons, it was typically a factor of 1.4 from the measured value, and mostly too low."}, "notes": ["Sr and Ca are ordered here on sites with like surroundings, over which a real sample may mix them at random. The conductivity is the ordered model's. Scattering by disorder is left out, so the disordered alloy's may be several times lower, above all where it mixes unlike masses.", "The conductivity is a mean over directions, for the perfect lattice as it is at 0 K, whether or not that survives to this temperature.", "The force constants were fitted to the forces in 118 randomly displaced supercells, with Born charges found by perturbation theory with r²SCAN.", "The strongest bonds set the cubic forces' share, which says little of a loosely held atom.", "The carriers' medians are weighted by the heat that each mode carries, and that of the free path needn't be the product of the other two. These medians follow whichever modes still carry the heat, so more scattering can raise them.", "Branches are counted from the lowest at each wavevector.", "The phonons' mesh has 810 wavevectors, and a listed mode's share of the heat is that of all its equivalent wavevectors together. The modes nearest Γ also stand for the longer waves that the mesh misses, so their shares, and those of the lowest frequencies, depend on the mesh.", "Tunnelling between branches is in the conductivity, and is left out of the shares of the heat and of the medians.", "The grains' walls are taken to scatter every phonon. The values by axis within one grain have the bulk crystal's tunnelling.", "This cell is nearly made up of copies of a smaller one, whose branches it folds together, so tunnelling's share isn't settled. In our test, on structures that a learned potential relaxed and with its forces, practically pure MgO, Si and AlN in cells of 16 to 64 atoms got 11 to 25% less conductivity than in their own cells, and up to 22% of it counted as tunnelling, against under 1%.", "An element's sites are numbered in the order in which the structure lists them.", "Wavevectors q are in the reciprocal axes of the conventional cell.", "The remaining notes are on the crystal's structure and ground state.", "The gap in r²SCAN is typically 20 to 30% too narrow, by our tests."], "caution": "Some of these results are doubtful; see the notes after them.", "structure": {"cell": {"a": 5.954, "b": 10.314, "c": 5.949, "beta": 109.48}, "sites": [["Sr", "2a", 0, 0, 0], ["Ca", "2d", 0, 0.5, 0.5], ["Ca", "4g", 0, 0.3334, 0], ["Ca", "4h", 0, 0.1683, 0.5], ["O", "4i", 0.2582, 0, 0.7435], ["O", "8j", 0.2433, 0.3281, 0.7462]], "relaxed_in": "r²SCAN", "starting_structure": "a calculated one from the Alexandria database"}, "values": {"conductivity_W_per_m_K": 4.4, "conductivity_by_axis_W_per_m_K": {"a": 4.5, "b": 4.1, "c": 4.6}, "principal_conductivities_W_per_m_K": [4.1, 4.4, 4.7], "isotopically_pure_conductivity_W_per_m_K": 4.4, "conductivity_in_100_nm_grains_W_per_m_K": 3.3, "conductivity_by_axis_within_one_100_nm_grain_W_per_m_K": {"a": 3.3, "b": 3.0, "c": 3.4}, "frequency_below_which_heat_is_carried_in_100_nm_grains_cm-1": {"50%": 103, "90%": 254}, "percent_of_heat_by_the_lowest_three_branches_in_100_nm_grains": 68, "lattice_thermal_diffusivity_mm2_per_s": 1.6, "isochoric_heat_capacity_MJ_per_m3_K": 2.77, "heat_carriers": {"median_free_path_nm": 21, "median_speed_km_per_s": 4.1, "median_lifetime_ps": 4.4, "percent_of_heat_capacity_that_carries_half_the_heat": 0.59}, "frequency_below_which_heat_is_carried_cm-1": {"50%": 79, "90%": 232}, "percent_of_heat_by_frequency_cm-1": {"0 to 50": 31, "50 to 100": 31, "100 to 150": 15, "150 to 200": 5, "200 to 250": 10, "250 to 300": 2, "300 to 350": 2, "over 350": 4}, "percent_of_heat_by_branch": {"1": 34, "2": 22, "3": 21, "4": 1, "5": 1, "6": 1, "7 to 36": 21}, "modes_that_carry_the_most_heat": [{"branch": 1, "at": "q = (0, 1/5, 0)", "equivalent_wavevectors": 2, "frequency_cm-1": 29, "speed_km_per_s": 4.4, "lifetime_ps": 70, "percent_of_heat": 4.0}, {"branch": 1, "at": "q = (1/9, 0, −1/9)", "equivalent_wavevectors": 2, "frequency_cm-1": 33, "speed_km_per_s": 4.3, "lifetime_ps": 72, "percent_of_heat": 3.9}, {"branch": 1, "at": "q = (0, 1/5, 1/9)", "equivalent_wavevectors": 4, "frequency_cm-1": 41, "speed_km_per_s": 4.3, "lifetime_ps": 40, "percent_of_heat": 3.7}, {"branch": 2, "at": "q = (1/9, 0, −1/9)", "equivalent_wavevectors": 2, "frequency_cm-1": 34, "speed_km_per_s": 4.3, "lifetime_ps": 62, "percent_of_heat": 3.4}, {"branch": 3, "at": "q = (0, 0, 1/9)", "equivalent_wavevectors": 2, "frequency_cm-1": 50, "speed_km_per_s": 7.4, "lifetime_ps": 20, "percent_of_heat": 3.2}, {"branch": 1, "at": "q = (1/9, 1/5, 0)", "equivalent_wavevectors": 4, "frequency_cm-1": 41, "speed_km_per_s": 4.3, "lifetime_ps": 33, "percent_of_heat": 3.0}, {"branch": 3, "at": "q = (1/9, 0, 0)", "equivalent_wavevectors": 2, "frequency_cm-1": 49, "speed_km_per_s": 7.4, "lifetime_ps": 18, "percent_of_heat": 2.8}, {"branch": 3, "at": "q = (0, 1/5, 0)", "equivalent_wavevectors": 2, "frequency_cm-1": 48, "speed_km_per_s": 7.4, "lifetime_ps": 11, "percent_of_heat": 1.8}], "heat_capacity_weighted_anharmonic_linewidth_percent_of_frequency": 4.9, "cubic_forces_at_classical_thermal_displacements_percent_of_harmonic": 20, "four_phonon_percent_of_heat_carrying_phonons_scattering": 12, "tunnelling_percent_of_conductivity": null}, "ground_state": {"method": "r²SCAN", "program": "dft", "energy_above_hull_meV_per_atom": 19, "magnetic_order": "none"}, "notes_on_the_results": {"notes": ["The direction of the lowest principal value lies along b.", "The conductivity would be 14% higher without four-phonon scattering, and unchanged in the relaxation-time approximation.", "Our own correction for the longest sound waves, which phono3py's mesh samples poorly, gives 12% of the conductivity.", "Tunnelling isn't calculated again for the mean values without four-phonon scattering, with one isotope of each element and in grains, but is held at 0.65 W/(m K).", "By the fitted force constants, the lowest optical mode at Γ is 153 cm⁻¹, with 55% of its kinetic energy on Sr and 41% on Ca (30% on Ca3 and 10% on Ca2); and the lowest mode of the waves that double the cell, at q = (0, 0, 1/2), is 109 cm⁻¹, moving the atoms mostly along a, with 57% of its kinetic energy on Sr and 34% on Ca (34% on Ca2).", "At 600 K its phonons are strongly damped. Heat then also shifts their frequencies, which is left out, and can change the value by a third or more.", "A separate calculation of its harmonic spectrum, by frozen waves, found no imaginary mode at its own wavevectors."]}, "run_times": {"this_property": ["Drawing of randomly displaced supercells: 2 s on 4 vCPUs (Intel Xeon).", "r²SCAN single point, 106 runs: from 9 s (36 atoms, 4 k-points) to 28 s (48 atoms, 2×2×2 k-mesh) on 4 vCPUs (AMD EPYC), summing to 30 min.", "r²SCAN single point, 16 runs (60 atoms): from 9 s to 15 s (both of those: 2×2×2 k-mesh) on 16 vCPUs (AMD EPYC), summing to 3.2 min.", "r²SCAN DFPT permittivity and Born charges with their ground state (12 atoms, 60 k-points, further k-points of its own for the field's response): 12 s on 16 vCPUs (AMD EPYC).", "phono3py and FourPhonon, phonon Boltzmann transport with three-phonon scattering and randomly sampled four-phonon processes, after a fit of force constants to given forces (12 atoms, 810 three-phonon q-points): 6.4 min on 16 vCPUs (AMD EPYC).", "Together these used 4.6 vCPU-hours."]}}